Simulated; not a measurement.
{"formula": "Li3VO4·6H2O", "space_group": "R3", "property": "Seebeck coefficient against doping and temperature", "of": {"carriers": "electrons"}, "method": {"name": "Boltzmann equation at a constant relaxation time, on r²SCAN's bands with spin–orbit coupling", "program": "The DFT code and BoltzTraP2 26.3.1", "known_error": "In our only tests with gaps over 1 eV in r²SCAN, on three oxides and TiCoSb, whose gaps reach 2.2 eV, it fell short of all 14 measured coefficients, typically by a third."}, "notes": ["BoltzTraP2 interpolated the bands from 32 k-points that symmetry leaves distinct, and misses further points near the edges by about 2 meV.", "Each mass is that of one parabolic band with as many electrons and the same conductivity or Seebeck coefficient.", "The values without an axis are for grains of all orientations side by side.", "While one sign of carrier conducts, the coefficient depends on how the relaxation time changes with energy, and not on its length. The second set of values has scattering in proportion to the density of states, which in doped crystals missed measurements by more, nearly always falling short, and sometimes had the wrong sign.", "Doping only moves the Fermi level in the static crystal's bands, which is crude at 10²¹ per cm³. Phonon drag and polarons are left out, and whether the crystal can be so doped or so heated isn't calculated.", "The remaining notes are on the crystal's structure and ground state.", "In a chromate or an alkali metal's vanadate, the gap in r²SCAN can be too wide, as four were by 15 to 23% in our tests."], "caution": "Some of these results are doubtful; see the notes after them.", "values": {"net_doping_per_cm3": [1e+18, 1e+19, 1e+20, 1e+21], "seebeck_coefficient_microvolt_per_K": {"300 K": [-800, -601, -403, -204], "600 K": [-825, -626, -427, -225], "900 K": [-831, -633, -434, -231]}, "seebeck_coefficient_with_scattering_by_density_of_states_microvolt_per_K": {"300 K": [-754, -556, -358, -162], "600 K": [-803, -604, -406, -204], "900 K": [-818, -619, -421, -218]}, "seebeck_coefficient_by_axis_microvolt_per_K": {"a": {"300 K": [-805, -607, -408, -209], "600 K": [-828, -629, -431, -228], "900 K": [-834, -635, -436, -234]}, "c": {"300 K": [-789, -591, -392, -193], "600 K": [-818, -619, -421, -218], "900 K": [-826, -628, -429, -226]}}, "conductivity_over_relaxation_time_1e18_per_ohm_m_s": {"300 K": [0.0015, 0.015, 0.15, 1.3], "600 K": [0.00076, 0.0075, 0.075, 0.7], "900 K": [0.00049, 0.0049, 0.049, 0.46]}, "conductivity_over_relaxation_time_by_axis_1e18_per_ohm_m_s": {"a": {"300 K": [0.0014, 0.014, 0.14, 1.3], "600 K": [0.00076, 0.0076, 0.076, 0.71], "900 K": [0.00051, 0.005, 0.05, 0.47]}, "c": {"300 K": [0.0016, 0.016, 0.16, 1.4], "600 K": [0.00074, 0.0074, 0.074, 0.68], "900 K": [0.00047, 0.0047, 0.047, 0.44]}}, "fermi_level_above_the_conduction_band_bottom_eV": {"300 K": [-0.19, -0.13, -0.08, -0.01], "600 K": [-0.44, -0.32, -0.2, -0.08], "900 K": [-0.69, -0.51, -0.33, -0.15]}, "conductivity_mass_in_electron_masses": {"300 K": [19, 19, 19, 21], "600 K": [37, 37, 38, 40], "900 K": [57, 57, 57, 61]}, "seebeck_mass_in_electron_masses": {"300 K": [11, 11, 11, 9.9], "600 K": [6.5, 6.5, 6.4, 5.9], "900 K": [4.6, 4.6, 4.5, 4.2]}, "highest_power_factor_over_relaxation_time_1e10_W_per_m_K2_s": {"300 K": 5.6, "600 K": 3.5, "900 K": 2.5}, "doping_at_that_power_factor_per_cm3": {"300 K": 1e+21, "600 K": 1e+21, "900 K": 1e+21}, "seebeck_coefficient_at_that_power_factor_microvolt_per_K": {"300 K": -204, "600 K": -225, "900 K": -231}, "gap_of_these_bands_eV": 4.51}, "structure": {"cell": {"a": 9.581, "c": 8.663}, "sites": [["Li", "9b", 0.0385, 0.8146, 0], ["V", "3a", 0, 0, 0.564], ["O", "3a", 0, 0, 0.3662], ["O", "9b", 0.0102, 0.7609, 0.2242], ["O", "9b", 0.1646, 0.4624, 0.6022], ["O", "9b", 0.1822, 0.0344, 0.6323], ["H", "9b", 0.0017, 0.8491, 0.2767], ["H", "9b", 0.0854, 0.3462, 0.618], ["H", "9b", 0.1191, 0.781, 0.2553], ["H", "9b", 0.1726, 0.4724, 0.4873]], "relaxed_in": "r²SCAN", "starting_structure": "a calculated one from the Materials Project"}, "ground_state": {"method": "r²SCAN", "program": "dft", "energy_above_hull_meV_per_atom": 5, "magnetic_order": "none"}, "notes_on_the_results": {"notes": ["The electrons are so heavy that they may hop rather than move in bands, which the calculation assumes.", "The bands have a gap of 4.51 eV, against a gap of 4.52 eV without spin–orbit coupling.", "Within 0.3 eV of their bottom, the conduction bands have minima at the zone-boundary point k = (0, 1, 0.5) (one valley, shared by 2 bands). Here k is in the reciprocal axes of the conventional cell. Valleys with a barrier of under 15 meV between them count as one.", "The highest power factor is sought among the dopings of 10¹⁷ to 10²¹ per cm³ that give the coefficient the carriers' own sign, and leave the Fermi level within 0.5 eV of the gap. At 300, 600 and 900 K it is still rising at one of those limits."]}, "run_times": {"this_property": ["r²SCAN+SOC single point with band energies, 2 runs (26 atoms, 54 k-points): 28 s (bands at 32 k-points) and 32 s (bands at 40 k-points) on 16 vCPUs (Intel Xeon).", "BoltzTraP2, band interpolation and Boltzmann transport (26 atoms, 16 bands, 32 irreducible k-points): 5 s on 4 vCPUs (AMD EPYC).", "BoltzTraP2, band interpolation and search for valleys (26 atoms, 16 bands, 32 irreducible k-points): 3 s on 4 vCPUs (AMD EPYC).", "Together these used 17 vCPU-minutes."]}}